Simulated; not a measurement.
{"formula": "Y4BiAs2Te", "space_group": "P2/m", "property": "optical response and colour of a metal", "method": {"name": "r²SCAN+rVV10", "program": "dft", "known_error": "In our tests on 21 metals, its reflectance near 633 nm missed the measured one by 4 percentage points in the median, but by 19 to 28 in copper, TiN and AuAl₂, and in an earlier test by 38 in VN."}, "notes": ["The spectrum is that of independent particles, without local fields or spin–orbit coupling. The free electrons' damping isn't calculated, but taken as 0.1 eV. The transitions between bands are smeared by 0.1 eV, and their lifetimes, which would smooth peaks and dips, are left out.", "A reflectance is a flat surface's at normal incidence, and the colour is that of its mirror reflection in daylight. They and ε are means over polarisations. The film is free-standing and has that mean ε, and the sunlight is AM1.5G. The sphere is far smaller than the wavelength, and a value for a range is a mean over photon energy.", "The lowest plasmon is taken as the first energy at which ε₁ rises through zero with an ε₂ under 2, or under 5 if that zero is sharp. The strongest peak of energy loss can lie far higher. Over 8 eV ε₁ often grazes zero, so the plasmon can be many eV wide, and another zero could have counted. Its energy hasn't been tested against measurement."], "structure": {"cell": {"a": 7.31, "b": 4.22, "c": 7.436, "beta": 109.11}, "sites": [["Y", "2m", 0.2388, 0, 0.7232], ["Y", "2n", 0.2564, 0.5, 0.2745], ["Bi", "1a", 0, 0, 0], ["As", "1f", 0, 0.5, 0.5], ["As", "1g", 0.5, 0, 0.5], ["Te", "1e", 0.5, 0.5, 0]], "relaxed_in": "r²SCAN+rVV10", "starting_structure": "a calculated one from the Alexandria database"}, "values": {"unscreened_plasma_energy_of_free_electrons_eV": 3.45, "least_unscreened_plasma_energy_over_polarisations_eV": 3.18, "polarisation_of_plasmon_and_onset": "in the direction in which the crystal conducts best", "lowest_plasmon_eV": 15.84, "interband_onset_eV": null, "reflectance_percent": {"450 nm": 36, "550 nm": 32, "633 nm": 33, "650 nm": 33}, "permittivity_at_633_nm": {"ε1": 8.7, "ε2": 7.9}, "interband_ε2": {"0.5 eV": 3.1, "0.75 eV": 0.81, "1 eV": 2.3, "1.25 eV": 3.4, "1.5 eV": 6.3, "2 eV": 7.9, "3 eV": 10, "5 eV": 10}, "colour_CIELAB": {"L*": 64, "a*": 2, "b*": -3, "C*": 4}, "sunlight_absorbed_by_an_opaque_piece_percent": 64, "daylight_through_a_10_nm_film_percent": 45, "width_of_hyperbolic_range_eV": 0.0, "absorption_of_a_small_sphere_in_water_um2_per_um3": {"400 to 700 nm": 10, "700 to 1350 nm": 6.3}, "mean_interband_ε2_from_800_to_2500_nm": 2.9}, "ground_state": {"method": "r²SCAN+rVV10", "program": "dft", "energy_above_hull_meV_per_atom": 15, "magnetic_order": "none"}, "notes_on_the_results": {"notes": ["The free electrons' plasma energy is 3.45 eV (3.6 along b, 3.6 along a and 3.2 perpendicular to the ab plane). The plasmon is given for light polarised in the direction in which the crystal conducts best. That polarisation's ε₁ first rises through zero at 0.91 eV, but with an ε₂ of 4.0 that is too damped to count as a plasmon. With such a loss a zero counts only if its width is under a fifth of its energy, and this one's width is 0.20 eV, which depends on the assumed damping. The lowest zero that is sharp, or has little loss, is the plasmon at 15.84 eV.", "Up to 8 eV, the mean ε₂ of the transitions between bands has a local peak of 11 at 3.6 eV. For light polarised in the direction in which the crystal conducts best, the ε₂ of the transitions between bands is already over 1 at 0.3 eV, the lowest energy that is looked at, so no onset is given. But it falls under 1 higher up. Counting only energies below 5 eV, it stays there longest from 0.58 eV, and that stretch ends at 0.82 eV. A clear window, in which it stays under 1 just above the plasmon, is looked for only where the plasmon lies under 5 eV.", "At 633 nm, depending on the polarisation, the reflectance runs from 30 to 37%, a contrast of 6 points by the unrounded values.", "Between 0.5 and 5 eV, a small sphere of it in water absorbs with its most prominent peak at 0.84 eV, where its cross-section for each volume is 21 μm² per μm³ and ε is −3.6 + 3.3i for the polarisation that absorbs most. By 5 eV that cross-section has risen further, to 44. The sphere's plasmon needs ε₁ near −3.5 and a small ε₂.", "From 5.22 eV to 5.52 eV, ε₁ is negative for one polarisation and positive for another, and that is the widest of several such stretches. But to count as hyperbolic it has to be larger in size than ε₂ in both, and no such range is 0.05 eV wide. Within that stretch it comes nearest at 5.40 eV, where ε is −0.61 + 9.4i at 40° from c and 0.61 + 9.4i along b."]}, "run_times": {"this_property": ["r²SCAN+rVV10 single point with independent-particle optics (8 atoms, 250 k-points, 134 bands, k·p interpolation between the k-points): 42 s on 16 vCPUs (AMD EPYC)."]}}